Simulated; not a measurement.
{"formula": "C2H12Cl4N6Zn", "space_group": "P-1", "property": "effective masses", "method": {"name": "r²SCAN+rVV10 without spin–orbit coupling or phonons, as the bare bands' conductivity masses, averaged over each edge's carriers at 300 K", "program": "The DFT code and BoltzTraP2 26.3.1", "known_error": "We have no test on crystals of molecules, whose masses depend strongly on the functional, and whose real carriers often hop as small polarons."}, "notes": ["A carrier's mass is the harmonic mean over directions.", "The distance to the next band is the least at one k-point, among the states within 0.1 eV of the edge.", "Values are capped at 50 mₑ. A heavier mass is only rough, and the interpolation's noise can make it far too light.", "The remaining notes are on the crystal's structure and ground state.", "In a crystal of molecules, the gap in r²SCAN+rVV10 was typically 35 to 45% narrower than by G₀W₀ in our tests."], "caution": "The crystal's structure or ground state is in some doubt; see the notes after the results.", "values": {"electron_mass_mₑ": 0.62, "electron_masses_by_direction_mₑ": {"at 10° from b": 0.52, "at 12° from [10−1]": 0.62, "at 28° from [101]": 0.77}, "electron_density_of_states_mass_mₑ": 0.61, "effective_density_of_conduction_states_at_300_K_per_cm3": 1.2e+19, "conduction_bottom_at": "Γ", "distance_to_the_next_conduction_band_eV": 0.37, "hole_mass_mₑ": 2.8, "hole_masses_by_direction_mₑ": {"along b": 0.95, "at 20° from the normal to the bc plane": "over 50", "at 14° from [101]": "over 50"}, "hole_density_of_states_mass_mₑ": 7.2, "effective_density_of_valence_states_at_300_K_per_cm3": 4.8e+20, "valence_top_at": "Γ", "distance_to_the_next_valence_band_eV": 0.0}, "structure": {"cell": {"a": 6.917, "b": 7.046, "c": 12.306, "alpha": 84.43, "beta": 87.21, "gamma": 76.94}, "sites": [["Zn", "2i", 0.07, 0.3282, 0.2761], ["C", "2i", 0.2667, 0.8134, 0.0182], ["C", "2i", 0.4127, 0.7379, 0.3803], ["N", "2i", 0.2438, 0.7692, 0.4388], ["N", "2i", 0.227, 0.6637, 0.9725], ["N", "2i", 0.2404, 0.9887, 0.9632], ["N", "2i", 0.336, 0.7871, 0.1191], ["N", "2i", 0.4964, 0.5593, 0.3525], ["N", "2i", 0.4962, 0.8869, 0.346], ["H", "2i", 0.1655, 0.6641, 0.4535], ["H", "2i", 0.1762, 0.9071, 0.4539], ["H", "2i", 0.2015, 0.6777, 0.8916], ["H", "2i", 0.2509, 0.5298, 0.0142], ["H", "2i", 0.1901, 1.0086, 0.8862], ["H", "2i", 0.2598, 0.1045, 1.0004], ["H", "2i", 0.337, 0.6593, 0.1641], ["H", "2i", 0.3464, 0.9047, 0.1577], ["H", "2i", 0.3608, 0.1417, 0.6817], ["H", "2i", 0.3691, 0.4643, 0.6867], ["H", "2i", 0.4375, 0.4444, 0.3813], ["H", "2i", 0.4395, 1.0197, 0.3732], ["Cl", "2i", 0.0991, 0.3671, 0.7765], ["Cl", "2i", 0.1441, 0.8701, 0.7177], ["Cl", "2i", 0.1973, 0.2819, 0.4467], ["Cl", "2i", 0.3254, 0.2682, 0.1524]], "relaxed_in": "r²SCAN+rVV10", "starting_structure": "a measured one from the Crystallography Open Database"}, "ground_state": {"method": "r²SCAN+rVV10", "program": "dft", "energy_above_hull_meV_per_atom": 23, "magnetic_order": "none"}, "notes_on_the_results": {"notes": ["Holes, whose edge lies at Γ: 0.95 mₑ along b, 53 at 20° from the normal to the bc plane and 130 at 14° from [101], with a harmonic mean of 2.79. Their density-of-states mass, with all bands and valleys, is 7.20 mₑ. At the edge's own wavevector, the next band lies 0.04 eV lower. Among the states within 0.1 eV of the edge, that vertical distance falls to zero.", "The remaining notes are on the crystal's structure and ground state.", "The crystal's relaxation moved far from the starting structure.", "Its volume ends 8% smaller than in the measured structure from which it began. The calculation leaves out thermal and zero-point expansion."]}, "run_times": {"this_property": ["r²SCAN+rVV10 single point with band energies, 5 runs (50 atoms, 18 k-points): from 19 s (bands at 51 k-points) to 49 s (bands at 320 k-points) on 16 vCPUs (AMD EPYC), summing to 3.0 min.", "BoltzTraP2, band interpolation and Boltzmann transport (50 atoms, 12 bands, 584 irreducible k-points): 8 s on 4 vCPUs (AMD EPYC).", "Together these used 48 vCPU-minutes."]}}